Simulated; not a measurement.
{"formula": "Y2NiGa", "space_group": "P2_1/m", "property": "optical response and colour of a metal", "method": {"name": "r²SCAN", "program": "dft", "known_error": "In our tests on 21 metals, its reflectance near 633 nm missed the measured one by 4 percentage points in the median, but by 19 to 28 in copper, TiN and AuAl₂, and in an earlier test by 38 in VN."}, "notes": ["The spectrum is that of independent particles, without local fields or spin–orbit coupling. The free electrons' damping isn't calculated, but taken as 0.1 eV. The transitions between bands are smeared by 0.1 eV, and their lifetimes, which would smooth peaks and dips, are left out.", "A reflectance is a flat surface's at normal incidence, and the colour is that of its mirror reflection in daylight. They and ε are means over polarisations. The film is free-standing and has that mean ε, and the sunlight is AM1.5G. The sphere is far smaller than the wavelength, and a value for a range is a mean over photon energy.", "The lowest plasmon is taken as the first energy at which ε₁ rises through zero with an ε₂ under 2, or under 5 if that zero is sharp. The strongest peak of energy loss can lie far higher. Over 8 eV ε₁ often grazes zero, so the plasmon can be many eV wide, and another zero could have counted. Its energy hasn't been tested against measurement."], "values": {"unscreened_plasma_energy_of_free_electrons_eV": 2.71, "least_unscreened_plasma_energy_over_polarisations_eV": 2.12, "polarisation_of_plasmon_and_onset": "in the direction in which the crystal conducts best", "lowest_plasmon_eV": 13.65, "interband_onset_eV": null, "reflectance_percent": {"450 nm": 49, "550 nm": 51, "633 nm": 54, "650 nm": 55}, "permittivity_at_633_nm": {"ε1": -3.4, "ε2": 15}, "interband_ε2": {"0.5 eV": 56, "0.75 eV": 55, "1 eV": 41, "1.25 eV": 29, "1.5 eV": 20, "2 eV": 14, "3 eV": 8.3, "5 eV": 6.2}, "plasmonic_quality_−ε1/ε2_at_633_nm": 0.23, "colour_CIELAB": {"L*": 77, "a*": -1, "b*": 3, "C*": 3}, "sunlight_absorbed_by_an_opaque_piece_percent": 42, "daylight_through_a_10_nm_film_percent": 31, "width_of_hyperbolic_range_eV": 0.0, "absorption_of_a_small_sphere_in_water_um2_per_um3": {"400 to 700 nm": 23, "700 to 1350 nm": 6.1}, "mean_interband_ε2_from_800_to_2500_nm": 40}, "structure": {"cell": {"a": 5.893, "b": 4.313, "c": 7.424, "beta": 112.05}, "sites": [["Y", "2e", 0.1759, 0.25, 0.4146], ["Y", "2e", 0.7252, 0.25, 0.9321], ["Ni", "2e", 0.174, 0.25, 0.7882], ["Ga", "2e", 0.6231, 0.25, 0.2897]], "relaxed_in": "r²SCAN", "starting_structure": "a calculated one from the Alexandria database"}, "ground_state": {"method": "r²SCAN", "program": "dft", "energy_above_hull_meV_per_atom": 43, "magnetic_order": "none"}, "notes_on_the_results": {"notes": ["The free electrons' plasma energy is 2.71 eV (3.1 along b, 2.8 at 50° from a and 2.1 at 28° from c). The plasmon is given for light polarised in the direction in which the crystal conducts best. That polarisation's ε₁ first rises through zero at 2.11 eV, but with an ε₂ of 11 that is too damped to count as a plasmon. The lowest zero that is sharp, or has little loss, is the plasmon at 13.65 eV.", "For light polarised in the direction in which the crystal conducts best, the ε₂ of the transitions between bands is already over 1 at 0.3 eV, the lowest energy that is looked at, so no onset is given. A clear window, in which it stays under 1 just above the plasmon, is looked for only where the plasmon lies under 5 eV.", "At 633 nm, depending on the polarisation, the reflectance runs from 50 to 57%, a contrast of 8 points by the unrounded values.", "The absorption of a small sphere of it in water has no strong, clear peak between 0.5 and 5 eV, but rises to 63 μm² per μm³ by 5 eV. The sphere's plasmon needs ε₁ near −3.5 and a small ε₂.", "From 3.03 eV to 5.54 eV, ε₁ is negative for one polarisation and positive for another, and that is the widest of several such stretches. But to count as hyperbolic it has to be larger in size than ε₂ in both, and no such range is 0.05 eV wide. Within that stretch it comes nearest at 4.24 eV, where ε is −1.9 + 5.7i at 3° from c and 1.5 + 6.0i nearly perpendicular to the bc plane."]}, "run_times": {"this_property": ["r²SCAN single point with independent-particle optics (8 atoms, 336 k-points, 80 empty bands, k·p interpolation between the k-points): 61 min on 4 vCPUs (Intel Xeon)."]}}